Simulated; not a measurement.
{"formula": "Ni2Pt2SnSi", "space_group": "P4mm", "property": "plasma frequency and Fermi velocity", "method": {"name": "r²SCAN", "program": "The DFT code and BoltzTraP2 26.3.1", "known_error": "In our tests on 28 metals, its plasma frequencies missed the measured ones by 13% in the median and were mostly too high, most of all in the magnets Fe and FeSn, at 1.7 and 2.6 times the measured."}, "notes": ["BoltzTraP2 interpolated the bands from 220 irreducible k-points. The sums over the Fermi surface are at 300 K, without spin–orbit coupling. The plasma frequency is Drude's, unscreened. All electrons are taken to have one mean free path λ, which isn't calculated. Correlations that make electrons heavier are left out."], "structure": {"cell": {"a": 3.647, "c": 6.473}, "sites": [["Ni", "2c", 0.5, 0, 0], ["Pt", "1a", 0, 0, 0.3092], ["Pt", "1b", 0.5, 0.5, 0.5718], ["Sn", "1a", 0, 0, 0.7212], ["Si", "1b", 0.5, 0.5, 0.2134]], "relaxed_in": "r²SCAN", "starting_structure": "a calculated one from the Open Quantum Materials Database"}, "values": {"plasma_frequency_eV": 3.5, "rms_fermi_velocity_1e5_m_per_s": 5.31, "resistivity_times_mean_free_path_1e-16_ohm_m2": 24.6, "lowest_plasma_frequency_eV": 3.12, "highest_plasma_frequency_eV": 3.68, "resistivity_times_mean_free_path_along_best_axis_1e-16_ohm_m2": 23.1, "resistivity_times_mean_free_path_along_worst_axis_1e-16_ohm_m2": 28.5}, "ground_state": {"method": "r²SCAN", "program": "dft", "energy_above_hull_meV_per_atom": 118, "magnetic_order": "none"}, "notes_on_the_results": {"notes": ["The plasma frequency is 3.68 eV in the ab plane and 3.12 along c, with a root mean square of 3.50. On their own k-mesh, these sums have 0.24 states per eV and atom at the Fermi level.", "The resistivity times λ is 23.1 × 10⁻¹⁶ Ω m² in the ab plane and 28.5 along c, with a harmonic mean of 24.6."]}, "run_times": {"this_property": ["r²SCAN single point with band energies, 3 runs (6 atoms, 486 k-points): from 16 s (bands at 90 k-points) to 26 s (bands at 320 k-points) on 4 vCPUs (Intel Xeon), summing to 66 s.", "BoltzTraP2, band interpolation and Boltzmann transport, 2 runs (6 atoms): 7 s (3 bands, 90 irreducible k-points) and 9 s (4 bands, 220 irreducible k-points) on 4 vCPUs (AMD EPYC).", "Together these used 5.5 vCPU-minutes."]}}